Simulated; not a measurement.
{"formula": "MnZrF6", "space_group": "R-3", "property": "relaxed structure and formation energy", "method": {"name": "r²SCAN+U (U = 1.7 eV on Mn)", "program": "dft", "known_error": "On oxides and halides with a U in our tests, it missed measured formation enthalpies by 0.03 eV per atom and volumes by 1% on average. Its competing phases and elements may have used any of our builds. Put on one zero, their energies agreed within 0.13 meV per atom in nine of ten, but about one magnetic run in fifty ended in another state."}, "notes": ["A learned potential took the relaxation's first steps, and DFT finished it. No distortion of lower symmetry was looked for, except any that an order of spins or orbitals brings, so the crystal may be unstable against one.", "The hull is built from a list of measured and predicted phases of these elements, in the same method. Most of those were relaxed by a learned potential and then loosely by DFT, which in a few left the potential's cell as it was.", "The energies of the metals with a U, and of O₂, F₂ and Cl₂, each have a shift that is fitted to measured formation enthalpies.", "In our tests on fluorides of Cr and Co, the method favoured the metal's higher valence by about 0.2 eV per metal atom, which bears on the energy above the hull.", "The formation energy is relative to Mn's fitted energy, ω-Zr (not its usual form) and F₂'s fitted energy.", "Its gap is called direct or indirect in the zone of the magnetic cell, which is twice as large as the crystal's primitive cell and folds its bands.", "In our tests on five chlorides and bromides, the gap in r²SCAN with a U was up to 1.5 eV too narrow. We have tested no fluoride, whose gap may be several eV too narrow.", "r²SCAN+U can choose the wrong magnetic order, or give one to a crystal that really has none."], "structure": {"cell": {"a": 5.638, "c": 14.336}, "sites": [["Mn", "3a", 0, 0, 0], ["Zr", "3b", 0, 0, 0.5], ["F", "18f", 0.0079, 0.4287, 0.2479]], "relaxed_in": "r²SCAN+U (U = 1.7 eV on Mn)", "before_relaxation": {"source": "a guess, made by putting other elements into another crystal's structure, and relaxing or resizing it with learned potentials", "space_group": "R-3", "cell": {"a": 5.77, "c": 14.424}, "sites": [["Mn", "3a", 0, 0, 0], ["Zr", "3b", 0, 0, 0.5], ["F", "18f", 0.0055, 0.4775, 0.2476]]}}, "values": {"formation_energy_eV_per_atom": -3.642, "energy_above_hull_meV_per_atom": 16, "band_gap_eV": 4.74, "gap_is_direct": true, "least_direct_gap_eV": 4.74, "density_g_per_cm3": 3.28, "volume_Å3_per_atom": 16.45, "magnetic_order": "antiferromagnetic", "kind_of_order_is_decided_in_this_method": true, "net_moment_μB_per_formula_unit": 0.0, "dimensions_of_bonding": 3, "is_polar": false, "nearest_neighbours_Å": {"Zr–F": 2.02, "Mn–F": 2.11}, "neighbours": {"Mn": "6 F at 2.11 Å [MnF₆ octahedron]", "Zr": "6 F at 2.02 Å [ZrF₆ octahedron]", "F": "1 Zr at 2.02 Å and 1 Mn at 2.11 Å (Zr–F–Mn 156°)"}, "lowest_mixture_of_other_formulas": [{"formula": "Mn2ZrF8", "space_group": "I-42m", "share_of_atoms": 0.688, "formation_energy_eV_per_atom": -3.47, "structure_is_from": "our own calculations"}, {"formula": "ZrF4", "space_group": "P2_1/c", "share_of_atoms": 0.312, "formation_energy_eV_per_atom": -4.062, "structure_is_from": "the Materials Project"}], "energy_above_that_mixture_meV_per_atom": 13}, "measured": ["Measured: density 3.18 g/cm³ (hexagonal, LiSbF6 type, X-ray density)."], "notes_on_the_results": {"notes": ["The lowest orders that were compared lie within 1 meV per magnetic atom of each other, so in this method the crystal would order only below about 10 K, if at all, unless other pairs of spins couple more strongly.", "Through its 6 F, Mn shares corners with 6 Zr. Through its 6 F, Zr shares corners with 6 Mn.", "The crystal lies 16 meV per atom above another structure of this formula, one from our own calculations in space group C2/m. That structure has a formation energy of −3.658 eV per atom and 12.8 Å³ per atom, and is listed with 16 atoms in its primitive cell. On its own mesh of k-points, that structure's gap is 4.5 eV in r²SCAN+U (a full calculation may find another magnetic order, and a gap that differs by about 1 eV).", "Occupations of the d shells' natural orbitals, out of 1 for each spin, with U = 1.7 eV on Mn: Mn, majority 1.00 × 3, 0.99 × 2 and minority 0.06 × 2, 0.02 × 3."]}, "run_times": {"relaxation_and_ground_state": ["The learned potential PET-OMat, first guess at the structure, which DFT may not use (8 atoms): 9 s on 4 vCPUs (AMD EPYC).", "r²SCAN+U single point, 7 runs (spin-polarised): from 9 s (8 atoms, 4×4×4 k-mesh) to 20 s (8 atoms, 392 k-points) on 4 vCPUs, summing to 1.7 min.", "r²SCAN+U single point (16 atoms, 196 k-points, spin-polarised): 10 s on 16 vCPUs (AMD EPYC).", "r²SCAN+U relaxation (8 atoms, 4×4×4 k-mesh, spin-polarised, 11 steps): 27 s on 4 vCPUs (AMD EPYC).", "r²SCAN+U single point with band energies, 3 runs (16 atoms, 196 k-points, spin-polarised): from 12 s (bands at 19 k-points) to 17 s (bands at 63 k-points) on 16 vCPUs (AMD EPYC), summing to 44 s.", "Together these used 23 vCPU-minutes."]}}